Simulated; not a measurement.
{"formula": "SrAcTcN4", "space_group": "P2_1/m", "property": "Bader charges", "method": {"name": "r²SCAN, with Bader's analysis of the density", "program": "our DFT code", "known_error": "In our tests on over 100 crystals, our DFT code's and VASP's mean charges of an element differed by 0.01 e in the median, and by about 0.3 e at most, in perchlorates, where our DFT code's match a calculation with all the electrons."}, "notes": ["Sites are numbered by element in the order of the structure's list, and are given only where an element's atoms differ by 0.05 e or more.", "A Bader charge is not an oxidation state: in a salt it's usually smaller, and in an alloy it also counts how the atoms share the space.", "Our own script averages the atoms' charges, and gives any maximum of the density on a bond between two like atoms of a non-metal or metalloid to those atoms.", "The values leave out spin–orbit coupling.", "The remaining notes are on the crystal's structure and ground state.", "The gap in r²SCAN is typically 20 to 30% too narrow, by our tests."], "values": {"mean_charges_e": {"Sr": 1.59, "Ac": 2.1, "Tc": 1.86, "N": -1.39}, "charges_of_unlike_sites_e": {"N1": -1.36, "N2": -1.41, "N3": -1.39}, "mean_basin_volumes_Å3": {"Sr": 19.0, "Ac": 22.4, "Tc": 11.6, "N": 18.4}}, "structure": {"cell": {"a": 6.101, "b": 5.793, "c": 7.428, "beta": 105.4}, "sites": [["Sr", "2e", 0.2298, 0.25, 0.4473], ["Ac", "2e", 0.2784, 0.25, 0.9611], ["Tc", "2e", 0.7309, 0.25, 0.7882], ["N", "2e", 0.8831, 0.25, 0.0321], ["N", "2e", 0.9399, 0.25, 0.6566], ["N", "4f", 0.4537, 0.5029, 0.254]], "relaxed_in": "r²SCAN", "starting_structure": "a calculated one from the Alexandria database"}, "ground_state": {"method": "r²SCAN", "program": "our DFT code", "energy_above_hull_meV_per_atom": 0, "magnetic_order": "none"}, "run_times": {"this_property": ["Our DFT code, r²SCAN single point with Bader charges (14 atoms, 160 k-points): 28 s on 4 vCPUs (AMD EPYC)."]}}